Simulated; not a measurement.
{"formula": "Zn4O3S", "space_group": "I-42m", "property": "electric field gradients and quadrupole couplings", "method": {"name": "r²SCAN", "program": "dft", "known_error": "In our tests on 74 crystals, 83 quadrupole couplings of various elements lay typically 10% from the measured ones, and within 25% four times in five, though small ones can be far off."}, "notes": ["The gradients are for atoms at rest. Vzz is the tensor's principal value of largest size. A coupling is the size of eQVzz/h, for the isotope's tabulated quadrupole moment Q (Stone, IAEA, INDC(NDS)-0833, 2021). A site's number counts its element's sites in the structure's order.", "The remaining notes are on the crystal's structure and ground state.", "The gap of an oxide of Zn, Cd, In or tetravalent Sn in r²SCAN is often half the real one."], "values": {"sites": {"Zn": {"Vzz_1e21_V_per_m2": 2.38, "asymmetry": 0.02, "Vzz_axis": "at 82° to its shortest bond (to O)", "isotope": "67Zn", "quadrupole_coupling_size_MHz": 7.01, "highest_NQR_line_MHz": 2.1}, "O1": {"Vzz_1e21_V_per_m2": 4.9, "asymmetry": 0.0, "isotope": "17O", "quadrupole_coupling_size_MHz": 3.03, "highest_NQR_line_MHz": 0.91}, "O2": {"Vzz_1e21_V_per_m2": -2.95, "asymmetry": 0.0, "isotope": "17O", "quadrupole_coupling_size_MHz": 1.83, "highest_NQR_line_MHz": 0.548}, "S": {"Vzz_1e21_V_per_m2": 0.79, "asymmetry": 0.0, "isotope": "33S", "quadrupole_coupling_size_MHz": 1.33, "highest_NQR_line_MHz": 0.664}}}, "structure": {"cell": {"a": 4.782, "c": 9.38}, "sites": [["Zn", "8i", 0.2231, 0.2231, 0.1367], ["O", "2a", 0, 0, 0], ["O", "4d", 0, 0.5, 0.25], ["S", "2b", 0, 0, 0.5]], "relaxed_in": "r²SCAN", "starting_structure": "a calculated one from the Open Quantum Materials Database"}, "ground_state": {"method": "r²SCAN", "program": "dft", "energy_above_hull_meV_per_atom": 68, "magnetic_order": "none"}, "notes_on_the_results": {"notes": ["Among the atoms of Zn, Vzz lies along 4 different directions."]}, "run_times": {"this_property": ["r²SCAN single point with electric field gradients (8 atoms, 400 k-points): 18 s on 4 vCPUs (Intel Xeon)."]}}